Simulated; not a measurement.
{"property": "adsorption energy", "adsorbate": "Cl", "adsorbate_name": "chlorine atom", "adsorbate_formula": "Cl", "surface": "bare TiN(111), ending in Ti", "series": ["Adsorption of single atoms on bare TiN(111), ending in Ti, changing the element", "Adsorption of Cl on the bare close-packed faces of TiN, TaN and WC, changing the compound", "Adsorption of Cl on TiN(111), changing how the surface is ended"], "definition": "The energy of the slab with one adsorbate, less those of the relaxed clean slab and the free adsorbate, so that a negative one means binding. It has no zero-point, thermal or spin–orbit term.", "method": "Plane-wave PAW DFT, with a dipole correction and Gaussian smearing of 0.2 eV, extrapolated to none. r²SCAN+rVV10 relaxed the slabs at a cutoff of 570 eV with a shifted 2×2 mesh, and their energies are single points with a shifted 3×3 mesh. rev-vdW-DF2, vdW-DF2 and RPBE each relaxed the lowest structure and its references again, with no search of its own (so a looser form may be lower in it) and with the slab scaled to its own lattice, at 510 eV (570 for vdW-DF2). The free adsorbate is in a box, at Γ with 0.01 eV of smearing. The DFT code's cutoffs are the middle of a smooth edge, and its single points have its search for lower electronic states. Its runs with the adsorbate are spin-polarised, with a free moment.", "slab": "The slab was cut from the bulk crystal, with 7 atomic layers, of which 4 are Ti. The lowest 3 are held at the bulk's places. A held layer of O covers its back. Its cell has 48 Ti, 36 N and 12 O, and one adsorbate on one side, which is 1.08 per nm².", "search": "The learned potential PET-MAD with D3 and another learned potential proposed poses from 128 starts and 8 further moves. DFT took a few steps in 6 trials, and went on to relax 4. The search didn't look for reactions with the surface or for sites beneath it, which may lie lower. Starts were put in contact, so a barrier may lie between the gas and a structure here.", "known_errors": "Against 5 measured energies of small molecules on RuO₂, IrO₂ and TiN, r²SCAN+rVV10 failed our check. It missed them by 0.47 eV on average (41% of their mean), mostly binding too strongly. The other methods' errors in the energies were 31% in rev-vdW-DF2, 17% in vdW-DF2 and 36% in RPBE. None of those adsorbates had Cl. Against the RPA on its own structures, on Cu, Ru, Mo and TiN, r²SCAN+rVV10 bound molecules more strongly by 0.42 eV on average (44%, in 38 cases), and atoms and radicals by 0.45 eV (12%, in 17). rev-vdW-DF2 did so by 21% and 13%. In 70 random cases, two searches that were at least as thorough as this one differed by over 0.05 eV in five (by up to 1.2 eV, or about 50%), and in a sixth only one of them found a minimum with the molecule whole. So a lower structure is missed in a few per cent or more. In 25 cases, 1.3 to 2 times the area moved the energy by 0.02 eV on average (1%), and 0.19 at most. On ten metallic faces two more held layers moved CO's and O's energies by 0.06 eV on average (2%), and by 0.13 at most.", "notes": ["This slab's lowest state is magnetic in r²SCAN+rVV10, and more weakly so in RPBE, which wasn't checked against a measurement.", "That magnetism lowers the clean slab by 0.7 eV in r²SCAN+rVV10, which is probably much exaggerated."], "adsorption_energy_eV": {"r²SCAN+rVV10": -5.39, "rev-vdW-DF2": -5.36, "vdW-DF2": -4.97, "RPBE": -4.75}, "the_same_from_half_of_Cl2_eV": {"r²SCAN+rVV10": -4.08, "rev-vdW-DF2": -3.94, "vdW-DF2": -3.83, "RPBE": -3.46}, "in_r²SCAN+rVV10": {"geometry": {"about": "A bond here is a distance within 0.4 Å of the sum of two covalent radii, or 0.3 Å with H.", "binding": "It is bonded to 3 Ti of the surface, in a hollow with no atom of the next layer beneath it.", "bonds_to_the_surface": {"adsorbate Cl to surface Ti (which had 3 N among its neighbours)": {"ang": [2.5, 2.5, 2.5], "bond_index_ICOBI": [0.35, 0.35, 0.35]}}, "height_of_its_lowest_Cl_over_the_outermost_Ti_ang": 1.79, "largest_move_in_the_slab_but_for_H_ang": {"Ti": 0.03}, "shortest_distance_to_its_periodic_images_ang": 10.35}, "parts_of_the_energy_eV": {"straining_the_slab": 0.03, "joining_the_two_in_those_shapes": -5.42}, "rVV10's_term_within_the_whole_eV": -0.16, "bader_charges_e": {"net_on_the_adsorbate's_atoms": -0.81, "at_its_closest_bonds_before_and_after": {"surface Ti (which had 3 N among its neighbours)": [1.04, 1.26]}}, "work_function_clean_and_covered_eV": [4.57, 4.46], "d_band_centre_of_the_clean_site_from_the_fermi_level_eV": {"Ti": 1.07}, "moments_muB": {"free_adsorbate": 1.0, "clean_slab": 9.29, "slab_with_the_adsorbate": 8.13, "of_which_on_the_adsorbate_by_hirshfeld": 0.1, "sum_of_the_slab's_atoms'_sizes_clean_and_covered": [11.3, 9.8]}, "vibrations": {"about": "Harmonic and unscaled. The slab is fixed but for atoms bonded to the adsorbate (unless 6.5 or more times as heavy as their partner), so some modes are partly the slab's. The zero-point change is with all of it fixed. The adsorbed list has only modes with over 12% of their kinetic energy on the adsorbate. Modes against the surface are rough, and those under 100 cm⁻¹ aren't listed.", "adsorbed_per_cm": [332], "change_of_zero_point_energy_on_adsorption_eV": 0.04}, "other_relaxed_structures": [{"binding": "It is bonded to 3 Ti of the surface, in a hollow with an atom of the next layer beneath it.", "closest_bonds": ["adsorbate Cl to surface Ti (which had 3 N among its neighbours), 2.50 Å", "adsorbate Cl to surface Ti (which had 3 N among its neighbours), 2.50 Å"], "energy_from_the_same_zero_eV": -5.35}], "structure": {"about": "In Å, from the slab's nearest atom, with z along the outward normal.", "cell_ang": [[10.347, 0.0, 0.0], [-5.174, 8.961, 0.0], [0.0, 0.0, 25.0]], "adsorbate": ["Cl 1.74 0.00 1.79"], "nearest_atoms_of_the_slab": ["Ti 0.00 0.00 0.00", "Ti 2.61 -1.51 0.00", "Ti 2.61 1.51 0.00", "N 0.87 1.49 -1.10", "N 3.46 0.00 -1.10", "N 0.87 -1.50 -1.10", "Ti 0.00 -3.01 0.00", "Ti 0.00 3.01 0.00", "Ti 5.22 0.00 0.00", "Ti 1.73 -0.01 -2.34"]}}, "as_the_other_functionals_relaxed_it": {"rev-vdW-DF2": {"lattice_longer_by_percent": 0.1, "bond_from_its_Cl_to_Ti_ang": 2.5}, "vdW-DF2": {"lattice_longer_by_percent": 2.5, "bond_from_its_Cl_to_Ti_ang": 2.57}, "RPBE": {"lattice_longer_by_percent": 1.2, "bond_from_its_Cl_to_Ti_ang": 2.54}}, "orbital_levels_from_the_vacuum_eV": {"about": "An empty level within 1.2 eV of the vacuum is left out.", "r²SCAN+rVV10": {"free_adsorbate": {"highest_filled": -8.41, "lowest_empty": -7.13}}}, "runs_below": "They are those on the slab with its adsorbate, and any that ran out of memory. The references' had like inputs, and are left out with their warnings. The first steps were stopped after six on purpose, which the DFT code can call a failure.", "run_times": ["relaxations with a learned potential, and not DFT (97 atoms): 6 s on one shared H100.", "search for poses with the learned potential PET-MAD-S 1.6.0 and D3 (97 atoms): 370 s on 16 vCPUs (AMD EPYC).", "r²SCAN+rVV10 first steps from several poses in the DFT code, 2 runs (97 atoms): 675 to 1,794 s each on 8 vCPUs (AMD EPYC).", "r²SCAN+rVV10 relaxation, 2 runs (97 atoms): 454 to 552 s each on 8 vCPUs (AMD EPYC).", "run in the DFT code that needed more memory: 1,983 s on 8 vCPUs (AMD EPYC).", "r²SCAN+rVV10 forces at displaced structures, for vibrations, in the DFT code (97 atoms): 4,012 s on 16 vCPUs (AMD EPYC).", "r²SCAN+rVV10 single point, 2 runs (97 atoms): 835 to 1,396 s each on 16 vCPUs (AMD EPYC).", "rev-vdW-DF2 relaxation (97 atoms): 268 s on 8 vCPUs (AMD EPYC).", "rev-vdW-DF2 single point (97 atoms): 516 s on 16 vCPUs (AMD EPYC).", "vdW-DF2 relaxation (97 atoms): 347 s on 8 vCPUs (AMD EPYC).", "vdW-DF2 single point (97 atoms): 632 s on 16 vCPUs (AMD EPYC).", "RPBE relaxation (97 atoms): 285 s on 8 vCPUs (AMD EPYC).", "RPBE single point (97 atoms): 590 s on 16 vCPUs (AMD EPYC)."]}